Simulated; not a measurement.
{"formula": "Mn2AsO6", "space_group": "P4_2/mnm", "property": "band gap", "method": {"name": "HSE06, without phonons or spin–orbit coupling", "program": "The DFT code, with its own PAW data", "known_error": "In our tests on 44 magnetic insulators of 3d metals, HSE06 missed the measured gap, mostly an edge of absorption, by 0.7 eV on average, and was usually too wide."}, "notes": ["HSE06 can hold up moments and open a false gap in a compound that is really a metal, as many with one d electron or a mixed valence are.", "The remaining notes are on the crystal's structure and ground state.", "Another structure of this formula, one from Alexandria in space group P321, lies 9 meV per atom below the crystal.", "r²SCAN+U can choose the wrong magnetic order, or give one to a crystal that really has none."], "caution": "The crystal's structure or ground state is in some doubt; see the notes after the results.", "structure": {"cell": {"a": 4.476, "c": 8.671}, "sites": [["Mn", "4e", 0, 0, 0.3338], ["As", "2a", 0, 0, 0], ["O", "4f", 0.2974, 0.2974, 0], ["O", "8j", 0.3121, 0.3121, 0.3398]], "relaxed_in": "r²SCAN+U (U = 1.7 eV on Mn)", "starting_structure": "a calculated one from the Alexandria database"}, "values": {"band_gap_eV": 0.55, "gap_type": null, "least_direct_gap_eV": null, "sizes_of_the_largest_moments_within_atomic_spheres_μB": {"Mn": 3.37}}, "ground_state": {"method": "r²SCAN+U", "program": "dft", "energy_above_hull_meV_per_atom": 26, "band_gap_eV": 0.0, "magnetic_order": "ferromagnetic"}, "notes_on_the_results": {"notes": ["By itself the majority spin has a gap of 0.55 eV, and the minority spin one of 3.04.", "The band edges were sought over the whole zone, but the least direct gap wasn't.", "HSE06's state is the lowest that the DFT code found in a search among other orbitals, spin states and valences, in the ground state's cell and magnetic order.", "It lies 4.9 meV per atom below the state that HSE06 reaches without a search, which has no gap.", "Atoms of Mn whose moments are alike in size in r²SCAN+U, at about 3.09 μB, have from 3.09 to 3.37 μB in it.", "Its electrons have less symmetry than the structure, which wasn't relaxed in that state.", "A distortion would probably widen the gap.", "The search can miss a lower state, and doesn't try orders of the charges or orbitals that need a larger cell.", "The gap is from a k-mesh of 108 points, and changes by under 1% on one of 256.", "The structure was relaxed as a metal's, since r²SCAN+U leaves it no gap.", "The remaining notes are on the crystal's structure and ground state.", "The crystal comes out as a metal with its U, which suits insulators: a U favours moments, and an order of charges or orbitals that would open a gap can be missed."]}, "run_times": {"this_property": ["HSE06 single point (18 atoms, 108 k-points, spin-polarised): 97 s on 16 vCPUs (Intel Xeon).", "HSE06 search for a lower state of the electrons (18 atoms, 108 k-points, spin-polarised): 15 min on 16 vCPUs (Intel Xeon).", "HSE06 single point with a search for the band edges (18 atoms, 108 k-points, spin-polarised): 1.8 min on 16 vCPUs (Intel Xeon).", "HSE06 single point with a search for the band edges, on a denser k-mesh (18 atoms, 256 k-points, spin-polarised): 5.0 min on 16 vCPUs (Intel Xeon).", "Together these used 6.1 vCPU-hours."]}}